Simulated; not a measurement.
{"formula": "SrCo2(PO4)2", "space_group": "P-1", "property": "phonon spectrum", "method": {"name": "harmonic phonons by finite displacements in r²SCAN+U", "program": "The DFT code for the forces and phonopy 4.13 for the interpolation, with our own scripts for the force constants and sums", "known_error": "In our tests of r²SCAN on magnetic insulators, mostly with a U, the highest optical frequency at Γ, without any longitudinal shift, was typically 1% from the measured one and at worst 35% (17 crystals), and the entropy, which lacks the spins' part, up to 22% too low (4)."}, "notes": ["The force constants are from frozen waves at 12 distinct wavevectors, on a superlattice that is at least 17 Å across.", "The LO–TO splitting is from Born charges and ε∞ found by perturbation theory with PBEsol+U, on the crystal as relaxed in PBEsol+U, with a U of 3.32 eV on Co, so the longitudinal modes and the highest frequency are less sure than the rest.", "The optical frequencies at Γ are without the shift of the longitudinal modes.", "The sums over the modes are given whether or not the crystal survives to each temperature, and leave out anharmonicity, thermal expansion and the spins' part.", "The forces are those of its calculated ferrimagnetic order at 0 K.", "An instability between the calculated wavevectors could be missed, as could a weak one to a uniform strain.", "The Debye temperature is that of a Debye spectrum with the same mean frequency, and can lie far from the usual one, which rests on the sound waves.", "The dispersion's lines are in the reciprocal axes of the conventional cell, and run from Γ up to the wave that doubles the primitive cell. A point with * is interpolated, which is least sure for the lowest branches, and can make a real mode imaginary. At ζ = 0 the longitudinal modes have their shift for that direction.", "Wavevectors q are in the reciprocal axes of the conventional cell.", "The remaining notes are on the crystal's structure and ground state.", "In our tests on oxides, the gap in r²SCAN with a U missed measured ones by 0.5 eV on average, and was about as often too wide as too narrow.", "r²SCAN+U can choose the wrong magnetic order, or give one to a crystal that really has none."], "structure": {"cell": {"a": 5.02, "b": 8.661, "c": 9.294, "alpha": 114.27, "beta": 102.92, "gamma": 92.97}, "sites": [["Sr", "2i", 0.225, 0.2336, 0.0531], ["Co", "2i", 0.1592, 0.4174, 0.706], ["Co", "2i", 0.3845, 0.1082, 0.4145], ["P", "2i", 0.106, 0.7805, 0.6894], ["P", "2i", 0.3066, 0.7081, 0.187], ["O", "2i", 0.0088, 0.3347, 0.8414], ["O", "2i", 0.0092, 0.6196, 0.7066], ["O", "2i", 0.0267, 0.9355, 0.8186], ["O", "2i", 0.0695, 0.2313, 0.4783], ["O", "2i", 0.3553, 0.7538, 0.0535], ["O", "2i", 0.4165, 0.7958, 0.6992], ["O", "2i", 0.423, 0.8662, 0.3588], ["O", "2i", 0.4406, 0.5568, 0.2007]], "relaxed_in": "r²SCAN+U (U = 2.3 eV on Co)", "starting_structure": "a calculated one from the Materials Project"}, "values": {"has_imaginary_modes": false, "highest_frequency_cm-1": 1180, "optical_frequencies_at_gamma_cm-1": [68, 80, 80, 88, 99, 109, 111, 118, 122, 129, 134, 139, 139, 142, 144, 148, 155, 167, 168, 178, 179, 181, 195, 211, 235, 237, 240, 256, 257, 264, 266, 310, 314, 329, 333, 344, 346, 352, 360, 383, 384, 400, 408, 480, 483, 522, 525, 539, 553, 567, 568, 594, 597, 599, 606, 620, 628, 648, 654, 913, 944, 949, 964, 974, 990, 994, 1004, 1008, 1009, 1063, 1069, 1070, 1085, 1134, 1157], "highest_longitudinal_frequency_at_gamma_cm-1": 1180, "frequencies_at_zone_boundary_cm-1": {"q = (0, 1/2, 0)": [43, 44, 54, 57, 82, 90, 93, 96, 97, 106, 113, 120, 121, 129, 131, 137, 140, 155, 160, 164, 165, 170, 171, 171, 186, 202, 232, 235, 238, 246, 256, 257, 260, 266, 311, 314, 334, 336, 343, 350, 360, 360, 382, 388, 404, 408, 482, 483, 522, 529, 537, 559, 563, 564, 596, 598, 602, 608, 625, 631, 648, 658, 937, 944, 948, 964, 981, 990, 996, 1008, 1008, 1018, 1059, 1069, 1105, 1110, 1125, 1167], "q = (0, 0, 1/2)": [46, 56, 64, 66, 84, 87, 92, 98, 99, 108, 112, 118, 126, 127, 129, 134, 146, 148, 150, 156, 162, 171, 175, 176, 193, 196, 228, 241, 243, 247, 255, 260, 266, 268, 311, 314, 326, 341, 346, 347, 355, 359, 382, 384, 404, 408, 482, 483, 522, 530, 542, 554, 567, 569, 596, 596, 605, 606, 622, 632, 651, 657, 928, 945, 959, 964, 975, 988, 1005, 1007, 1008, 1025, 1068, 1075, 1076, 1092, 1136, 1172], "q = (0, 1/2, 1/2)": [57, 59, 67, 69, 79, 86, 90, 96, 100, 103, 106, 113, 122, 131, 135, 137, 139, 151, 151, 156, 159, 173, 175, 180, 182, 199, 211, 239, 241, 246, 257, 257, 268, 271, 313, 313, 329, 336, 340, 344, 368, 370, 383, 385, 405, 411, 480, 483, 523, 526, 540, 556, 561, 566, 597, 599, 599, 608, 626, 632, 647, 669, 913, 948, 953, 964, 978, 991, 993, 1007, 1010, 1024, 1059, 1068, 1092, 1108, 1138, 1177], "q = (1/2, 1/2, 1/2)": [60, 73, 79, 84, 89, 94, 97, 103, 107, 111, 115, 115, 119, 123, 131, 136, 142, 149, 156, 162, 167, 167, 177, 178, 188, 194, 214, 219, 240, 248, 248, 254, 261, 264, 314, 326, 334, 337, 342, 343, 349, 350, 389, 394, 408, 410, 485, 490, 524, 527, 546, 558, 562, 567, 594, 595, 607, 609, 626, 629, 650, 651, 916, 940, 946, 963, 969, 984, 998, 1008, 1036, 1044, 1084, 1093, 1095, 1117, 1126, 1135], "q = (1/2, 1/2, 0)": [62, 72, 74, 77, 92, 92, 100, 106, 107, 115, 115, 118, 121, 129, 131, 142, 143, 144, 151, 152, 162, 164, 178, 182, 189, 193, 219, 222, 233, 242, 246, 251, 269, 273, 316, 326, 333, 339, 340, 342, 349, 350, 391, 393, 408, 410, 483, 492, 523, 531, 544, 558, 563, 568, 593, 596, 601, 615, 622, 629, 648, 655, 911, 941, 947, 963, 969, 984, 1001, 1007, 1036, 1044, 1083, 1088, 1100, 1121, 1125, 1134], "q = (1/2, 0, 0)": [73, 74, 75, 80, 92, 97, 102, 104, 106, 107, 119, 122, 126, 126, 137, 139, 142, 142, 150, 151, 162, 162, 177, 178, 188, 191, 210, 222, 229, 232, 257, 260, 275, 276, 310, 320, 336, 336, 340, 346, 352, 352, 391, 394, 408, 410, 484, 487, 525, 526, 544, 561, 564, 565, 594, 599, 604, 610, 626, 627, 648, 653, 917, 943, 944, 962, 969, 984, 998, 1007, 1040, 1055, 1081, 1084, 1106, 1110, 1126, 1131], "q = (1/2, 0, 1/2)": [73, 73, 76, 79, 83, 90, 106, 106, 108, 110, 115, 119, 125, 126, 134, 141, 142, 150, 151, 155, 160, 169, 178, 180, 184, 189, 213, 225, 231, 240, 246, 252, 270, 277, 311, 319, 337, 340, 343, 345, 347, 352, 391, 394, 408, 411, 485, 486, 520, 530, 543, 561, 565, 565, 595, 599, 602, 613, 625, 628, 648, 653, 911, 943, 944, 964, 969, 986, 998, 1008, 1047, 1053, 1082, 1083, 1089, 1116, 1126, 1138]}, "dispersion_cm-1": {"(ζ, 0, 0)": {"ζ = 0": [0, 0, 0, 68, 80, 81, 88, 99, 109, 111, 118, 123, 133, 134, 139, 139, 142, 144, 148, 158, 167, 168, 178, 180, 185, 195, 217, 235, 240, 242, 257, 263, 266, 289, 310, 317, 329, 336, 346, 348, 352, 360, 383, 384, 402, 408, 483, 483, 524, 525, 539, 553, 567, 569, 597, 598, 604, 606, 628, 634, 648, 656, 915, 944, 949, 964, 974, 990, 996, 1004, 1009, 1044, 1068, 1070, 1085, 1114, 1134, 1157], "ζ = 1/4": [42, 56, 76, 83, 87, 93, 96, 103, 109, 111, 115, 118, 123, 129, 135, 137, 141, 147, 155, 156, 163, 164, 173, 178, 187, 188, 210, 230, 232, 240, 253, 262, 273, 286, 311, 318, 333, 336, 343, 348, 350, 357, 387, 390, 404, 410, 483, 485, 524, 526, 543, 557, 564, 566, 596, 599, 604, 608, 625, 634, 648, 654, 916, 943, 947, 964, 971, 987, 995, 1007, 1028, 1050, 1070, 1084, 1090, 1115, 1129, 1147], "ζ = 1/2": [73, 74, 75, 80, 92, 97, 102, 104, 106, 107, 119, 122, 126, 126, 137, 139, 142, 142, 150, 151, 162, 162, 177, 178, 188, 191, 210, 222, 229, 232, 257, 260, 275, 276, 310, 320, 336, 336, 340, 346, 352, 352, 391, 394, 408, 410, 484, 487, 525, 526, 544, 561, 564, 565, 594, 599, 604, 610, 626, 627, 648, 653, 917, 943, 944, 962, 969, 984, 998, 1007, 1040, 1055, 1081, 1084, 1106, 1110, 1126, 1131]}, "(0, ζ, 0)": {"ζ = 0": [0, 0, 0, 68, 80, 82, 88, 99, 110, 111, 118, 126, 131, 134, 139, 139, 142, 144, 148, 155, 168, 169, 178, 180, 186, 195, 224, 235, 240, 241, 257, 257, 264, 266, 310, 314, 329, 339, 344, 346, 360, 369, 384, 384, 400, 408, 481, 483, 523, 525, 539, 557, 567, 568, 597, 597, 603, 606, 626, 628, 648, 656, 931, 944, 949, 964, 984, 990, 1004, 1005, 1009, 1012, 1064, 1070, 1085, 1118, 1134, 1157], "ζ = 1/4*": [24, 27, 50, 67, 76, 83, 90, 99, 105, 108, 110, 123, 127, 131, 132, 140, 145, 150, 155, 158, 165, 169, 173, 181, 185, 199, 228, 235, 239, 244, 255, 259, 262, 266, 311, 314, 331, 338, 342, 348, 360, 365, 382, 387, 402, 408, 481, 483, 522, 527, 538, 558, 566, 566, 596, 598, 602, 608, 625, 630, 648, 657, 934, 944, 948, 964, 982, 990, 999, 1007, 1008, 1015, 1061, 1070, 1093, 1116, 1129, 1163], "ζ = 1/2": [43, 44, 54, 57, 82, 90, 93, 96, 97, 106, 113, 120, 121, 129, 131, 137, 140, 155, 160, 164, 165, 170, 171, 171, 186, 202, 232, 235, 238, 246, 256, 257, 260, 266, 311, 314, 334, 336, 343, 350, 360, 360, 382, 388, 404, 408, 482, 483, 522, 529, 537, 559, 563, 564, 596, 598, 602, 608, 625, 631, 648, 658, 937, 944, 948, 964, 981, 990, 996, 1008, 1008, 1018, 1059, 1069, 1105, 1110, 1125, 1167]}, "(0, 0, ζ)": {"ζ = 0": [0, 0, 0, 68, 80, 80, 88, 99, 109, 111, 118, 122, 129, 134, 139, 141, 142, 144, 149, 155, 167, 168, 178, 179, 195, 197, 228, 235, 240, 243, 257, 261, 266, 267, 310, 316, 329, 340, 345, 346, 358, 360, 383, 384, 403, 408, 480, 483, 525, 525, 539, 557, 567, 570, 594, 597, 606, 607, 622, 628, 648, 659, 925, 944, 958, 964, 976, 990, 1004, 1008, 1009, 1022, 1065, 1070, 1085, 1088, 1134, 1170], "ζ = 1/4*": [28, 31, 48, 71, 81, 86, 88, 96, 106, 109, 113, 119, 127, 130, 133, 139, 144, 150, 155, 156, 161, 167, 174, 184, 188, 197, 228, 236, 243, 247, 257, 260, 263, 268, 311, 315, 327, 341, 346, 346, 357, 360, 383, 384, 403, 408, 481, 483, 523, 528, 540, 556, 567, 569, 595, 597, 606, 606, 622, 630, 649, 659, 927, 944, 959, 964, 976, 989, 1005, 1008, 1008, 1023, 1066, 1071, 1082, 1090, 1135, 1171], "ζ = 1/2": [46, 56, 64, 66, 84, 87, 92, 98, 99, 108, 112, 118, 126, 127, 129, 134, 146, 148, 150, 156, 162, 171, 175, 176, 193, 196, 228, 241, 243, 247, 255, 260, 266, 268, 311, 314, 326, 341, 346, 347, 355, 359, 382, 384, 404, 408, 482, 483, 522, 530, 542, 554, 567, 569, 596, 596, 605, 606, 622, 632, 651, 657, 928, 945, 959, 964, 975, 988, 1005, 1007, 1008, 1025, 1068, 1075, 1076, 1092, 1136, 1172]}}, "density_of_states": {"bin_width_cm-1": 100, "percent_of_modes": [10, 24, 10, 13, 5, 10, 8, 0, 0, 9, 8, 4]}, "mean_frequency_cm-1": 451, "mean_frequency_by_element_cm-1": {"Sr": 133, "Co": 208, "P": 640, "O": 504}, "debye_temperature_of_the_mean_frequency_K": 865, "widest_gap_cm-1": 242, "branch_groups": [{"branches": 34, "range_cm-1": [0, 290], "kinetic_energy_percent": {"O": 46, "Co": 27, "Sr": 17}}, {"branches": 8, "range_cm-1": [309, 374], "kinetic_energy_percent": {"O": 64, "Co": 23, "P": 12}}, {"branches": 4, "range_cm-1": [382, 412], "kinetic_energy_percent": {"O": 89}}, {"branches": 2, "range_cm-1": [480, 492], "kinetic_energy_percent": {"O": 85, "P": 13}}, {"branches": 3, "range_cm-1": [520, 546], "kinetic_energy_percent": {"O": 78, "P": 19}}, {"branches": 3, "range_cm-1": [553, 570], "kinetic_energy_percent": {"O": 85, "P": 11}}, {"branches": 6, "range_cm-1": [592, 636], "kinetic_energy_percent": {"O": 74, "P": 22}}, {"branches": 2, "range_cm-1": [647, 669], "kinetic_energy_percent": {"O": 81, "P": 15}}, {"branches": 16, "range_cm-1": [911, 1180], "kinetic_energy_percent": {"O": 69, "P": 31}}], "zero_point_energy_meV_per_atom": 83.9, "vibrational_free_energy_meV_per_atom": {"50 K": 84, "100 K": 82, "200 K": 72, "298 K": 56, "600 K": -27, "1000 K": -189}, "vibrational_entropy_J_per_K_mol_atoms": {"50 K": 1.6, "100 K": 5.5, "200 K": 13.0, "298 K": 19.1, "600 K": 32.8, "1000 K": 44.5}, "isochoric_heat_capacity_J_per_K_mol_atoms": {"50 K": 3.5, "100 K": 8.0, "200 K": 13.6, "298 K": 17.0, "600 K": 21.9, "1000 K": 23.7}, "isochoric_specific_heat_at_298_K_J_per_g_K": 0.56, "mean_on_site_force_constant_N_per_m": {"Sr": 108, "Co": 207, "P": 1009, "O": 340}, "rms_displacement_along_one_axis_at_298_K_Å": {"Sr": 0.092, "Co": 0.095, "P": 0.083, "O": 0.11}, "rms_displacement_along_one_axis_at_0_K_Å": {"Sr": 0.041, "Co": 0.045, "P": 0.042, "O": 0.061}, "rms_displacement_by_axis_at_298_K_Å": {"Sr": {"a": 0.096, "b": 0.093, "c": 0.085}, "Co": {"a": 0.095, "b": 0.091, "c": 0.093}, "P": {"a": 0.08, "b": 0.085, "c": 0.082}, "O": {"a": 0.108, "b": 0.109, "c": 0.108}}}, "ground_state": {"method": "r²SCAN+U", "program": "dft", "energy_above_hull_meV_per_atom": 0, "magnetic_order": "ferrimagnetic"}, "notes_on_the_results": {"notes": ["The zone's boundary is listed only where a wave doubles the cell. The softest mode there has 34% of its kinetic energy on Co, 30% on O, 22% on Sr and 14% on P, and moves the atoms mostly along c.", "The remaining notes are on the crystal's structure and ground state.", "Its opposed Co moments are equal, as in an antiferromagnet, and it counts as ferrimagnetic only because no symmetry relates their sites."]}, "run_times": {"this_property": ["r²SCAN+U single point, 512 runs (spin-polarised): from 26 s (26 atoms, 64 k-points) to 8.6 min (104 atoms, 16 k-points) on 16 vCPUs, summing to 19 h.", "PBEsol+U single point, 3 runs (26 atoms, spin-polarised): from 13 s (36 k-points) to 40 s (128 k-points) on 16 vCPUs (AMD EPYC), summing to 66 s.", "PBEsol+U search for the lowest filling of the orbitals (26 atoms, 12 k-points, spin-polarised, light settings): 1.8 min on 4 vCPUs (AMD EPYC).", "PBEsol+U relaxation (26 atoms, 36 k-points, spin-polarised, 6 steps): 46 s on 16 vCPUs (AMD EPYC).", "PBEsol+U single point with band energies, 2 runs (26 atoms, 128 k-points, spin-polarised): 41 s (bands at 45 k-points) and 63 s (bands at 152 k-points) on 16 vCPUs (AMD EPYC).", "PBEsol+U DFPT permittivity and Born charges with their ground state (26 atoms, 36 k-points, further k-points of its own for the field's response, spin-polarised): 2.2 min on 16 vCPUs (AMD EPYC).", "phonopy, phonon spectrum and thermal properties from given force constants (26 atoms): 15 s on 4 vCPUs (AMD EPYC).", "phonopy, phonon density of states from given force constants (26 atoms): 7 s on 4 vCPUs (AMD EPYC).", "phonopy, phonon dispersion from given force constants (26 atoms): 2 s on 4 vCPUs (AMD EPYC).", "Together these used 306 vCPU-hours."]}}